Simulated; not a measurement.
{"formula": "MnAsO2", "space_group": "P-1", "property": "band gap", "method": {"name": "HSE06, without phonons or spin–orbit coupling", "program": "dft", "known_error": "In our tests HSE06 left no gap in two magnets that are measured to have one of about 1 eV or more."}, "notes": ["The calculation keeps the crystal's symmetry, so it could miss a gap that needs orbitals or charges to order, or atoms to pair.", "The remaining notes are on the crystal's structure and ground state.", "The crystal's structure is within 0.1 Å of space group C2/m.", "r²SCAN+U can choose the wrong magnetic order, or give one to a crystal that really has none.", "With a U, an order of the d orbitals can distort a crystal far more than it really does."], "caution": "The crystal's structure or ground state is in some doubt; see the notes after the results.", "structure": {"cell": {"a": 2.889, "b": 3.105, "c": 6.445, "alpha": 101.68, "beta": 90.22, "gamma": 117.28}, "sites": [["Mn", "1a", 0, 0, 0], ["As", "1f", 0.5, 0, 0.5], ["O", "2i", 0.4045, 0.8104, 0.1693]], "relaxed_in": "r²SCAN+U (U = 1.7 eV on Mn)", "starting_structure": "a calculated one from the Alexandria database"}, "values": {"band_gap_eV": 0.0, "sizes_of_the_largest_moments_within_atomic_spheres_μB": {"Mn": 3.41}}, "ground_state": {"method": "r²SCAN+U", "program": "dft", "energy_above_hull_meV_per_atom": 245, "band_gap_eV": 0.0, "magnetic_order": "antiferromagnetic", "kind_of_order_is_decided_in_this_method": false}, "notes_on_the_results": {"notes": ["The remaining notes are on the crystal's structure and ground state.", "The crystal's relaxation began in space group R-3m with 4 atoms in the primitive cell, and didn't keep that symmetry.", "The crystal comes out as a metal with its U, which suits insulators: a U favours moments, and an order of charges or orbitals that would open a gap can be missed."]}, "run_times": {"this_property": ["HSE06 single point with band energies, 2 runs (8 atoms, 162 k-points, bands at 10 k-points, spin-polarised): 32 to 43 s each on 16 vCPUs (AMD EPYC).", "PBEsol+U single point, 2 runs (8 atoms, 30 k-points, spin-polarised): 6 to 7 s each on 4 vCPUs (Intel Xeon).", "PBEsol+U search for the lowest filling of the orbitals (8 atoms, 30 k-points, spin-polarised, light settings): 13 s on 4 vCPUs (Intel Xeon).", "Together these used 22 vCPU-minutes."]}}